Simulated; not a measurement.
{"formula": "Cs2CuMnI6", "space_group": "I4/mmm", "property": "magnetic ground state among collinear orders", "method": {"name": "r²SCAN+U+rVV10 (U = 1.7 eV on Mn)", "program": "dft", "known_error": "On oxides and halides with a U in our tests, it told rightly whether a magnet has a net moment or is an antiferromagnet in 158 of 184, missed measured ordered moments by 0.3 μB on average, and gave an order to 10 of 11 that really have none. Its competing phases and elements may have used any of our builds. Put on one zero, their energies agreed within 0.13 meV per atom in nine of ten, but about one magnetic run in fifty ended in another state."}, "notes": ["The moments are spins alone, and a site's is that within a sphere whose radius is about 0.4 of its atom's shortest bond.", "A label such as I2 counts that element's sites, in the structure's order.", "The values with spin–orbit coupling rest on a further run, with no atom moved and the spins started along c. All the others leave it out.", "r²SCAN binds monovalent Cu in halides too weakly against divalent Cu and the metal, by 0.3 to 0.5 eV for each Cu atom in our tests against measurement. So it makes the real CuCl, CuBr and CuI unstable, and halides with less Cu too stable.", "The ground state's two gaps alone don't show whether spin–orbit coupling has inverted the bands.", "In our tests on five chlorides and bromides, the gap in r²SCAN with a U was up to 1.5 eV too narrow.", "With spin–orbit coupling a gap in r²SCAN+U+rVV10 is usually too narrow, unless the bands are inverted, so it needn't be nearer the real one than the gap without."], "caution": "Some of these results are doubtful; see the notes after them.", "structure": {"cell": {"a": 7.974, "c": 11.856}, "sites": [["Cs", "4d", 0, 0.5, 0.25], ["Cu", "2a", 0, 0, 0], ["Mn", "2b", 0, 0, 0.5], ["I", "4e", 0, 0, 0.2699], ["I", "8h", 0.2368, 0.2368, 0]], "relaxed_in": "r²SCAN+U+rVV10 (U = 1.7 eV on Mn)", "starting_structure": "a calculated one from the Alexandria database"}, "values": {"magnetic_order": "ferrimagnetic", "kind_of_order_is_decided_in_this_method": true, "net_moment_μB_per_formula_unit": 4.0, "magnetisation_T": 0.12, "site_moments_μB": {"Cu": -0.28, "Mn": 4.45, "I2": -0.06, "I1": -0.03}, "with_spin_orbit": {"sizes_of_spin_moments_μB": {"Cu": 0.27, "Mn": 4.45}, "net_spin_moment_μB_per_formula_unit": 4.05}, "without_it_on_the_same_k_points": {"sizes_of_spin_moments_μB": {"Cu": 0.28, "Mn": 4.45}, "net_spin_moment_μB_per_formula_unit": 4.0}, "list_of_orders_from_another_structure_or_filling": [{"order": "parallel spins on Mn with Cu opposed", "energy_meV_per_magnetic_atom": 0}, {"order": "spins opposed in half of the Mn–Mn pairs at 8.04 Å", "energy_meV_per_magnetic_atom": 72}, {"order": "spins opposed in all of the Mn–Mn pairs at 8.04 Å", "energy_meV_per_magnetic_atom": 106}]}, "ground_state": {"method": "r²SCAN+U+rVV10", "program": "dft", "energy_above_hull_meV_per_atom": 44}, "notes_on_the_results": {"notes": ["By their coarse meshes of k-points, the list's energies can be several meV off.", "The runs in the list of orders had another structure, spin state or filling of the orbitals than the ground state, so their energies don't measure the coupling of its spins.", "The crystal's relaxation moved far from the starting structure.", "The pairs that I bridges at over 140° are Cu–I–Mn at 5.64 Å (180°) and 5.93 Å (180°), all opposed.", "This is the lowest state found from seven collinear starts. The list's distances and energies, per Mn, are from rougher runs with fewer k-points, on the structure to which parallel spins first relaxed. With the two compared states relaxed and with the full k-points, the best other state whose large spins aren't parallel lies 10.2 meV per Mn higher. The list leaves out further states, from +100 up.", "Parallel spins gain 58 meV per Mn by a distortion that changes the crystal's symmetry, to which an opposed order led, and the comparison allows for that.", "The electrons with a U may settle in several states, and this is the lowest that a search found in this cell."]}}